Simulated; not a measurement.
{"formula": "SrIr2P2", "space_group": "P3_221", "property": "infrared spectrum", "method": {"name": "r²SCAN, from the harmonic vibrations at Γ and the Born charges", "program": "dft", "known_error": "In our tests of r²SCAN on 200 measured infrared and Raman lines of 41 crystals, half of the frequencies were within 1.6% and nine in ten within 7%, soft ones worst, but no intensity was compared with a measurement."}, "notes": ["By symmetry, the optical modes are 6A1, seen in Raman spectra alone; 8A2, seen in infrared spectra alone; and 14E, seen in both Raman and infrared spectra.", "Only a few kinds of bond are examined in naming a mode's motion, so it may also stretch others.", "The lines are at their harmonic, transverse frequencies. Stability away from Γ wasn't calculated. Intensities are areas, averaged over directions and for a mole of the formula as it's written. A relative one has the largest as 100, and is null where symmetry forbids the line. Brackets give the direction of the field that is absorbed. Only the main shares of the kinetic energy are given.", "The remaining notes are on the crystal's structure and ground state.", "The ground state's two gaps alone don't show whether spin–orbit coupling has inverted the bands.", "With spin–orbit coupling a gap in r²SCAN is usually too narrow, unless the bands are inverted, so it needn't be nearer the real one than the gap without."], "caution": "Some of these results are doubtful; see the notes after them.", "structure": {"cell": {"a": 6.729, "c": 7.11}, "sites": [["Sr", "3a", 0.3997, 0, "2/3"], ["Ir", "3a", 0.8707, 0, "2/3"], ["Ir", "3b", 0.4902, 0, "1/6"], ["P", "6c", 0.1232, 0.7839, 0.0422]], "relaxed_in": "r²SCAN", "starting_structure": "a calculated one from the Materials Project"}, "values": {"infrared_active_lines": 22, "strongest_line_cm-1": 342, "its_intensity_km_per_mol": 1210, "total_intensity_km_per_mol": 4350, "highest_polar_longitudinal_frequency_cm-1": 492, "lines": [{"frequency_cm-1": 98, "symmetry": "A1", "relative_intensity": null, "raman_active": true, "kinetic_energy": "Ir 87%"}, {"frequency_cm-1": 98, "symmetry": "E (⊥ c)", "relative_intensity": 5, "raman_active": true, "kinetic_energy": "Ir 92%"}, {"frequency_cm-1": 108, "symmetry": "E (⊥ c)", "relative_intensity": 5, "raman_active": true, "kinetic_energy": "Sr 86%"}, {"frequency_cm-1": 111, "symmetry": "A2 (∥ c)", "relative_intensity": 17, "raman_active": false, "kinetic_energy": "Ir 50%, Sr 44%"}, {"frequency_cm-1": 116, "symmetry": "E (⊥ c)", "relative_intensity": 0, "raman_active": true, "kinetic_energy": "Ir 93%"}, {"frequency_cm-1": 121, "symmetry": "A2 (∥ c)", "relative_intensity": 4, "raman_active": false, "kinetic_energy": "Sr 82%"}, {"frequency_cm-1": 127, "symmetry": "E (⊥ c)", "relative_intensity": 4, "raman_active": true, "kinetic_energy": "Sr 50%, Ir 44%"}, {"frequency_cm-1": 128, "symmetry": "A2 (∥ c)", "relative_intensity": 0, "raman_active": false, "kinetic_energy": "Ir 95%"}, {"frequency_cm-1": 131, "symmetry": "E (⊥ c)", "relative_intensity": 0, "raman_active": true, "kinetic_energy": "Ir 52%, Sr 45%"}, {"frequency_cm-1": 133, "symmetry": "A1", "relative_intensity": null, "raman_active": true, "kinetic_energy": "Ir 49%, Sr 48%"}, {"frequency_cm-1": 136, "symmetry": "A2 (∥ c)", "relative_intensity": 0, "raman_active": false, "kinetic_energy": "Ir 59%, Sr 40%"}, {"frequency_cm-1": 144, "symmetry": "E (⊥ c)", "relative_intensity": 3, "raman_active": true, "kinetic_energy": "Ir 67%, Sr 32%"}, {"frequency_cm-1": 147, "symmetry": "A1", "relative_intensity": null, "raman_active": true, "kinetic_energy": "Ir 54%, Sr 42%"}, {"frequency_cm-1": 150, "symmetry": "A2 (∥ c)", "relative_intensity": 0, "raman_active": false, "kinetic_energy": "Ir 90%"}, {"frequency_cm-1": 157, "symmetry": "E (⊥ c)", "relative_intensity": 8, "raman_active": true, "kinetic_energy": "Sr 53%, Ir 46%"}, {"frequency_cm-1": 176, "symmetry": "E (⊥ c)", "relative_intensity": 7, "raman_active": true, "kinetic_energy": "Ir 91%"}, {"frequency_cm-1": 289, "symmetry": "A1", "relative_intensity": null, "raman_active": true, "kinetic_energy": "P 96%"}, {"frequency_cm-1": 299, "symmetry": "E (⊥ c)", "relative_intensity": 4, "raman_active": true, "kinetic_energy": "P 95%"}, {"frequency_cm-1": 307, "symmetry": "E (⊥ c)", "relative_intensity": 3, "raman_active": true, "kinetic_energy": "P 93%", "motion": "stretches Ir–P"}, {"frequency_cm-1": 319, "symmetry": "A2 (∥ c)", "relative_intensity": 14, "raman_active": false, "kinetic_energy": "P 97%", "motion": "stretches Ir–P"}, {"frequency_cm-1": 342, "symmetry": "E (⊥ c)", "relative_intensity": 100, "raman_active": true, "kinetic_energy": "P 90%", "motion": "stretches Ir–P"}, {"frequency_cm-1": 346, "symmetry": "A2 (∥ c)", "relative_intensity": 64, "raman_active": false, "kinetic_energy": "P 86%", "motion": "stretches Ir–P"}, {"frequency_cm-1": 361, "symmetry": "E (⊥ c)", "relative_intensity": 23, "raman_active": true, "kinetic_energy": "P 91%", "motion": "stretches Ir–P"}, {"frequency_cm-1": 365, "symmetry": "A1", "relative_intensity": null, "raman_active": true, "kinetic_energy": "P 96%", "motion": "stretches Ir–P"}, {"frequency_cm-1": 431, "symmetry": "A2 (∥ c)", "relative_intensity": 41, "raman_active": false, "kinetic_energy": "P 93%", "motion": "stretches Ir–P"}, {"frequency_cm-1": 446, "symmetry": "E (⊥ c)", "relative_intensity": 56, "raman_active": true, "kinetic_energy": "P 94%", "motion": "stretches Ir–P"}, {"frequency_cm-1": 482, "symmetry": "A1", "relative_intensity": null, "raman_active": true, "kinetic_energy": "P 94%", "motion": "stretches Ir–P"}, {"frequency_cm-1": 491, "symmetry": "E (⊥ c)", "relative_intensity": 0, "raman_active": true, "kinetic_energy": "P 98%", "motion": "stretches Ir–P"}]}, "ground_state": {"method": "r²SCAN", "program": "dft", "energy_above_hull_meV_per_atom": 0, "magnetic_order": "none"}, "notes_on_the_results": {"notes": ["The Born charges, as means over directions and each element's atoms, are 1.90 for Sr, −5.10 for Ir and 4.16 for P. A line's dipole needn't follow from the mean Born charges, since their principal values run from 1.17 to 2.43 for Sr, from −6.72 to −2.38 for Ir and from 3.23 to 4.75 for P.", "Spin–orbit coupling may invert the bands, and these values, which leave it out, could then be far off.", "The remaining notes are on the crystal's structure and ground state.", "In r²SCAN, a gap as narrow as this crystal's is often half the real one, or less."]}, "run_times": {"this_property": ["r²SCAN DFPT Γ-point phonons, permittivity and Born charges with their ground state (15 atoms, 144 k-points, further k-points of its own for the field's response): 3.0 min on 16 vCPUs (AMD EPYC)."]}}